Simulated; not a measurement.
{"formula": "NiFe2Se4", "space_group": "C2/m", "property": "electron–phonon coupling and superconductivity", "method": {"name": "An attempt at harmonic phonons and their coupling to the electrons by linear response in r²SCAN, without spin–orbit coupling", "program": "dft", "known_error": "In our tests, several metals that have been made had an imaginary phonon in PBEsol, and of the 48 that didn't, three had one in r²SCAN."}, "notes": ["The run wasn't on the structure given, but on the one to which it relaxes again in r²SCAN without moments.", "The remaining notes are on the crystal's structure and ground state.", "A non-collinear magnetic order, of which none was calculated, may be lower.", "Without a U, r²SCAN can turn an insulating sulfide or selenide with moments into a metal, as r²SCAN did GaV₄S₈ in our tests, though most such metals had no gap in HSE06 either.", "r²SCAN can give a metal moments that are too large, or that the real one lacks, and can choose the wrong order."], "caution": "The crystal's structure or ground state is in some doubt; see the notes after the results.", "values": {"electron_phonon_coupling_lambda": null, "superconducting_temperature_K": null}, "structure": {"cell": {"a": 12.761, "b": 3.584, "c": 6.346, "beta": 118.26}, "sites": [["Ni", "2a", 0, 0, 0], ["Fe", "4i", 0.2533, 0, 0.297], ["Se", "4i", 0.1098, 0, 0.4426], ["Se", "4i", 0.3659, 0, 0.0215]], "relaxed_in": "r²SCAN", "starting_structure": "a calculated one from the Materials Cloud three-dimensional crystals database, as copied in the data set Massive Atomic Diversity"}, "ground_state": {"method": "r²SCAN", "program": "dft", "energy_above_hull_meV_per_atom": 100, "magnetic_order": "antiferromagnetic"}, "notes_on_the_results": {"notes": ["No value is given. The ground state has moments, which a run in PBEsol didn't keep, and this calculation is of the crystal without them.", "In r²SCAN it has an imaginary harmonic phonon, of 8.3i meV at q = (0.5, 0, −0.5) in the reciprocal axes of the cell that is given. The crystal may distort, or be held by its atoms' own motion, or the functional may be wrong. In that phonon, Fe has 66% of the atoms' mean square displacement and Se 34%. That displacement is 100% along b. Of the mean square motion between Fe and its nearest neighbours (Se), 14% is along the bonds and the rest across them.", "The remaining notes are on the crystal's structure and ground state.", "Another structure of this formula, one from the Materials Project in space group Cm, lies 16 meV per atom below the crystal.", "Against the structure on which the magnetic orders were first compared, the lowest one's relaxation strains the crystal by up to 2.0% and shifts atoms by up to 0.07 Å."]}, "run_times": {"this_property": ["r²SCAN single point, 2 runs (7 atoms): 8 s (64 k-points) and 30 s (784 k-points) on 4 vCPUs (AMD EPYC).", "r²SCAN relaxation, 2 runs (7 atoms): 16 s (384 k-points, 7 steps) and 20 s (288 k-points, 9 steps) on 16 vCPUs (AMD EPYC).", "r²SCAN DFPT electron–phonon coupling with its ground state, Boltzmann resistivity and Eliashberg equations, stopped early after an imaginary phonon (7 atoms, 432 k-points, 16-point q-mesh): 3.1 min on 60 vCPUs (Intel Xeon).", "Together these used 3.3 vCPU-hours."]}}